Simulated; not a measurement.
{"formula": "NaMgF3", "space_group": "Pnma", "property": "relaxed structure and ground state", "method": {"name": "OFR2", "program": "VASP 6.6.1", "in_general": "The crystal is relaxed with density functional theory in VASP, a plane-wave PAW code, using OFR2, a meta-GGA functional that takes the density's Laplacian in place of the orbitals' kinetic energy, with spin. DFT starts from a learned potential's guess (PET-MAD or PET-OMat) where that lies near the starting structure, and from the starting structure too where the guess goes far. A few collinear magnetic orders are tried wherever a moment survives, and the relaxation keeps the starting symmetry unless such an order lowers it. All this is at 0 K, for perfectly ordered crystals, without zero-point energy, spin–orbit coupling, a Hubbard U or long-range dispersion forces. VASP gives the energies, forces and stresses, and our own optimiser moves the atoms and the cell, with the stress corrected for the finite cutoff. In our tests 14 of 17 magnets with up to four atoms gave a result, for 4 to 38 core-hours each, and most larger ones hadn't after three hours on 16 CPUs. Its stress missed its energy's slope by enough to move the volumes of elemental H, Mn and Fe by 4 to 5%, and its forces on Zr were noisy by up to 0.08 eV/Å. Two elements that it doesn't take here converged in it to energies that seem too low by over 0.1 eV per atom, and a compound could do the same.", "caveats": ["In our tests this functional took one or more elements, which it isn't run on, to energies that seem too low by over 0.1 eV per atom. A compound could do the same."]}, "structure": {"cell": {"a": 5.466, "b": 7.6, "c": 5.311}, "sites": [["Na", "4c", 0.0518, 0.25, 0.4863], ["Mg", "4a", 0, 0, 0], ["F", "4c", 0.4698, 0.25, 0.5941], ["F", "8d", 0.2042, 0.5492, 0.7014]], "relaxed_in": "OFR2", "starting_structure": "a measured one from the Crystallography Open Database", "before_relaxation": {"space_group": "Pnma", "cell": {"a": 5.489, "b": 7.669, "c": 5.362}, "sites": [["Na", "4c", 0.044, 0.25, 0.4906], ["Mg", "4a", 0, 0, 0], ["F", "4c", 0.4727, 0.25, 0.5863], ["F", "8d", 0.2041, 0.547, 0.703]]}}, "values": {"volume_Å3_per_atom": 11.03, "density_g_per_cm3": 3.14, "formation_energy_eV_per_atom": -3.212, "band_gap_eV": 7.18, "least_direct_gap_eV": 7.18, "magnetic_order": "none"}, "measured": ["Measured at 300 K: a = 5.489 Å, b = 7.669 Å and c = 5.362 Å (Mitchell et al., Physics and Chemistry of Minerals, 2007; COD 9010943). The relaxed volume is 2.2% smaller. In the measured cell, the relaxed fractional coordinates put every atom within 0.05 Å of its measured place."], "notes_on_the_results": {"notes": ["Relaxed NaMgF₃: space group Pnma, 20 atoms in the primitive cell, 11.03 Å³ per atom, 3.14 g/cm³", "Neighbours: Na has 8 F at 2.27 to 2.68 Å [1 more F at 3.11 Å]. Mg has 6 F (4 at 1.97 and 2 at 1.98 Å) [MgF₆ octahedron]. F1 has 2 Mg at 1.97 Å (149° apart) and 2 Na at 2.27 and 2.36 Å. F2 has 2 Mg at 1.97 and 1.98 Å (150° apart) and 3 Na (1 at 2.30, 1 at 2.53 and 1 at 2.68 Å). The shortest Na–Mg distance is 3.10 Å, Na–Na 3.71 Å and Mg–Mg 3.80 Å.", "Formation energy: −3.212 eV per atom, from bcc Na (space group Im-3m), hcp Mg (space group P6_3/mmc) and F₂ molecules.", "Magnetism: no moments survive from a start with parallel spins.", "Band gap (OFR2): 7.18 eV, direct, at Γ. The valence bands are as high at a point near k = (0.03, 0.29, 0.03), to within 0.01 eV. Here k is in the reciprocal axes of the conventional cell."]}, "run_times": {"this_calculation": ["The learned potential PET-MAD, first guess at the structure, which DFT may not use (20 atoms): 10 s on 4 vCPUs (AMD EPYC).", "VASP, OFR2 single point (20 atoms, 24 k-points, spin-polarised, light settings): 4.2 min on 4 vCPUs (AMD EPYC).", "VASP, OFR2 single point (20 atoms, 96 k-points): 81 s on 16 vCPUs (Intel Xeon).", "The learned potential PET-OMat, finite-difference Hessian to precondition DFT's relaxation (20 atoms): 12 s on 4 vCPUs (AMD EPYC).", "VASP, OFR2 relaxation (20 atoms, 24 k-points, 3 steps): 2.0 min on 16 vCPUs (Intel Xeon).", "VASP, OFR2 single point with band energies (20 atoms, 36 k-points, bands at 84 k-points): 4.2 min on 16 vCPUs (AMD EPYC).", "Together these used 2.3 vCPU-hours."]}}